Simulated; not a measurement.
{"material": "amorphous ZrO₂", "defect": "I in place of O", "method": "These results are calculated by density functional theory, in the hybrid HSE06 unless a key names another functional. The film is modelled by 6 periodic cells, with no surface, which were chosen from 12 for a low energy and a wide gap. First the learned potential PET-MAD-S 1.6 quenched them from the melt at about 70 K/ps, with springs to keep hot anions from pairing. r²SCAN then aged each by keeping whichever of over 100 local disturbances lowered it, and r²SCAN+rVV10 relaxed it to zero stress. Plain r²SCAN then relaxed its atoms once more. Each site is a random O atom of a cell. The film only relaxes about the defect, and isn't melted or annealed with it, so an impurity that was there during growth may be bonded otherwise. Our plane-wave PAW DFT code relaxed each charge at fixed volume and spin, first in r²SCAN (500 eV) from distorted starts and from the neighbouring charges' structures, and then in HSE06 (450 eV) from the best of those, at Γ. Spin–orbit coupling and zero-point motion are left out. Charged cells have Kumagai and Oba's correction, and vertical levels that of Gake et al., both in our own code, with the film's dielectric constants from perturbation theory in r²SCAN, at Γ in one to three of its cells.", "known_error": "In our tests, mostly on vacancies, H and main-group guests in oxides and nitrides, a site's thermodynamic level in HSE06 moved by 0.05 eV in VASP at the same structures (root mean square), by 0.2 in a cell four times as large, and by 0.2 with 60% more starts, which moved a mean of six sites by 0.1. Most hardly moved, and a few by 1 eV or more. Those starts moved HSE06's vertical levels by 0.4 eV, and formation energies in both HSE06 and r²SCAN by 0.2, apart from two sites in Si₃N₄. Where we compared them, HSE06's gaps of such cells lay from about 1.5 eV under measured ones (SiO₂ and AlN) to about 1 over (Nb₂O₅), so whether a level near an edge is in a real film's gap isn't settled.", "check_against_measurements": "In HSE06, eleven vertical levels in amorphous oxides were 0.9 eV from measured absorption, photoemission and detrapping energies (root mean square), which misses our bar of 0.6, though an absorption also has the attraction that these leave out. The error in a change was 1.2 eV, against 2.1 for predicting none. HSE06's thermodynamic levels in two silicate glasses failed against redox potentials in melts: under 80% of pairs were in order, and changes were worse than predicting none. A melt compensates each charge and these cells don't, and the errors follow the defect's charge, by about 1 eV for each unit.", "definitions": "A level is the Fermi level at which two relaxed charges are equal in energy, whatever barrier lies between them. A vertical level keeps the atoms of its first charge, and has no attraction between electron and hole. Each method's edges are its own highest filled and lowest empty levels of the same cell with nothing added. They can be tail states, and they and the film's own traps can lie on the miscoordinated atoms that a fast quench leaves. U is the level at which a charge gains an electron less that at which it loses one. It is given only at sites where every carrier is on or beside the defect, so its mean needn't be the difference of the mean levels. A carrier counts as spread if under about half of it lies in a sphere of 15 atoms' volume. So small a cell can't hold a shallow, hydrogen-like state. A state with no unpaired electron is spin-restricted. Each method has its own state of each charge, which is the lowest that it found, except that one with a spread carrier has to be 0.7 eV lower to count, and one with a carrier trapped elsewhere 0.5 eV. Charges that weren't tried can be lower, as the film itself can trap further carriers. A bond is any contact within 0.45 Å of the covalent radii's sum that no third atom bridges at over 80°. Formation energies have the Fermi level at the method's own valence edge, and exchange atoms with solid I₂ and O₂ molecules. They leave out what the glass itself gained, where undoing the defect shows a gain. An atom's spin or share is that in its Voronoi cell.", "charges_tried": ["+1", "0", "−1"], "site": "1 of 6", "place_angstrom": [5.62, 1.86, 1.36], "bonds_of_the_O_that_was_there_in_r2scan": "Zr at 2.08, Zr at 2.10, Zr at 2.14 Å", "the_host_cells_atoms_by_number_of_bonds_in_r2scan": {"O": {"2": 1, "3": 48, "4": 23}, "Zr": {"5": 1, "6": 12, "7": 23}}, "structure_before_relaxing_made_from_the_r2scan_host": {"lattice_angstrom": [[10.781, -0.243, 0.271], [-0.239, 11.402, 0.036], [0.272, 0.034, 10.858]], "positions_angstrom": {"O1": [11.08, 0.84, 10.55], "O2": [0.97, 1.37, 7.25], "O3": [10.12, 6.13, 8.56], "O4": [5.57, 4.63, 1.1], "O5": [1.54, 9.35, 1.35], "O6": [9.0, 8.12, 9.72], "O7": [5.75, 11.24, 7.45], "O8": [2.54, 5.81, 5.42], "O9": [9.94, 6.13, 0.72], "O10": [10.01, 3.56, 1.99], "O11": [0.52, 10.02, 9.43], "O12": [8.1, 4.27, 5.64], "O13": [11.04, 8.69, 3.85], "O14": [5.45, 4.95, 3.89], "O15": [10.36, 9.97, 7.36], "O16": [4.99, 7.62, 0.93], "O17": [-0.52, 7.84, 6.15], "O18": [8.41, 4.07, 10.84], "O19": [6.07, 11.73, 3.92], "O20": [2.15, 5.17, 8.2], "O21": [10.06, 2.67, 4.63], "O22": [7.68, 6.67, 6.72], "O23": [0.89, 3.88, 10.21], "O24": [4.41, 1.62, 6.08], "O25": [2.54, 5.73, 0.32], "O26": [3.29, 10.88, 4.7], "O27": [9.12, -0.2, 4.6], "O28": [1.23, 0.35, 2.14], "O29": [2.76, -0.11, 10.47], "O30": [3.28, 3.02, 0.6], "O31": [5.83, 7.79, 3.59], "O32": [5.27, 1.02, 9.83], "O33": [-0.43, 5.56, 4.37], "O34": [0.93, 6.89, 2.11], "O35": [8.14, 5.87, 2.97], "O36": [4.39, 6.22, 8.71], "O37": [1.71, 8.08, 8.19], "O38": [9.53, 9.22, 1.45], "O39": [6.79, 6.54, 9.44], "O40": [3.18, 8.34, 5.77], "O41": [7.19, 1.91, 5.92], "O42": [7.02, 2.24, 8.62], "O43": [8.09, 4.61, 8.17], "O44": [1.83, 4.36, 2.76], "O45": [7.95, 9.43, 6.35], "O46": [5.34, 3.95, 9.29], "O47": [3.11, 2.7, 8.68], "O48": [8.62, 0.52, 7.54], "O49": [9.14, 12.41, 2.06], "O50": [3.34, 8.42, 10.37], "O51": [5.46, 3.86, 6.73], "O52": [7.6, 7.27, 0.99], "O53": [1.35, 13.51, 4.16], "O54": [4.26, 8.84, 8.1], "O55": [7.71, 1.47, 0.09], "O56": [8.6, 8.17, 4.15], "O57": [2.2, 3.26, 6.22], "O58": [4.01, -0.4, 2.04], "O59": [6.9, -1.09, 1.78], "O60": [2.76, 11.06, 7.49], "O61": [4.19, 2.66, 3.62], "O62": [8.66, 10.75, 9.94], "O63": [9.89, 2.33, 8.91], "O64": [3.8, 6.16, 2.57], "O65": [6.35, 9.64, 9.93], "O66": [5.17, 6.74, 6.21], "O67": [7.3, 2.79, 3.3], "O68": [0.91, -0.24, 4.74], "O69": [3.38, 8.62, 3.16], "O70": [10.54, 3.9, 6.92], "O71": [5.75, 9.67, 5.21], "Zr72": [6.19, 6.28, 2.16], "Zr73": [4.95, 2.17, 7.93], "Zr74": [7.76, 9.18, 0.33], "Zr75": [7.16, 0.15, 9.12], "Zr76": [3.02, 6.83, 7.28], "Zr77": [8.75, 6.02, 10.06], "Zr78": [9.77, 7.43, 2.54], "Zr79": [0.27, 10.77, 0.55], "Zr80": [10.62, 0.96, 3.77], "Zr81": [2.57, 9.82, 9.11], "Zr82": [2.13, -1.22, 3.24], "Zr83": [5.73, 3.05, 4.8], "Zr84": [5.13, 9.99, 3.16], "Zr85": [10.4, 0.12, 8.64], "Zr86": [6.22, 5.5, 7.68], "Zr87": [3.86, 4.08, 2.33], "Zr88": [1.07, 3.33, 8.03], "Zr89": [9.64, 2.4, 0.26], "Zr90": [5.27, 7.92, 9.79], "Zr91": [7.38, -0.11, 5.74], "Zr92": [3.96, 6.89, 4.46], "Zr93": [7.01, 7.96, 5.35], "Zr94": [8.51, 2.8, 7.26], "Zr95": [2.76, 7.63, 1.37], "Zr96": [10.51, 8.19, 8.39], "Zr97": [3.4, 4.5, 9.7], "Zr98": [1.14, 4.1, 4.72], "Zr99": [0.68, 5.1, 1.08], "Zr100": [4.07, 1.07, 11.47], "Zr101": [4.12, 10.05, 6.43], "Zr102": [8.82, 4.11, 3.72], "Zr103": [6.63, 3.13, 10.69], "Zr104": [2.4, 1.22, 5.74], "Zr105": [7.3, 1.0, 2.21], "Zr106": [9.49, 5.68, 6.56], "Zr107": [9.9, 9.42, 5.4], "I108": [5.62, 1.86, 1.36]}}, "gap_in_hse06_ev": 5.28, "gap_in_r2scan_ev": 4.11, "levels": [{"charges": "+1/0", "above_valence_edge_in_hse06_ev": 4.35, "below_conduction_edge_in_hse06_ev": 0.93, "above_valence_edge_in_r2scan_ev": 3.51, "notes_on_hse06": ["Here a carrier lies mainly on the film's atoms beyond the defect's first neighbours at charge 0, in a trap that the film has anyway or that the defect made."]}, {"charges": "0/−1", "above_valence_edge_in_hse06_ev": 4.47, "below_conduction_edge_in_hse06_ev": 0.81, "above_valence_edge_in_r2scan_ev": 3.76, "notes_on_hse06": ["Here a carrier lies mainly on the film's atoms beyond the defect's first neighbours at charge 0 and −1, in a trap that the film has anyway or that the defect made."]}], "states_in_hse06": [{"charge": "+1", "unpaired_electrons": 0, "lowest_of_the_charges_tried_at_fermi_levels": "below 4.35 eV", "formation_energy_in_r2scan_ev": 3.0, "correction_included_in_hse06_ev": 0.33, "bonds_of_the_added_I": "Zr at 2.80, Zr at 2.94, Zr at 2.99 Å", "unpaired_electrons_tried_in_either_method": [0], "starts": {"HSE06": 1, "r²SCAN": 8}, "largest_force_ev_per_angstrom": 0.039, "relaxed_positions_of_atoms_that_moved_over_0.15_angstrom": {"O1": [11.18, 0.88, 10.44], "O2": [0.82, 1.37, 7.36], "O4": [5.76, 4.62, 1.07], "O5": [1.28, 9.26, 1.34], "O7": [5.75, 11.09, 7.36], "O9": [10.47, 6.51, 0.33], "O10": [10.26, 3.22, 2.1], "O14": [7.24, 5.3, 3.64], "O16": [5.63, 8.13, 0.93], "O18": [8.8, 4.29, 10.9], "O19": [6.17, 11.43, 3.85], "O21": [10.22, 2.73, 4.71], "O24": [4.15, 1.31, 6.39], "O25": [2.59, 5.57, 0.49], "O26": [3.09, 10.86, 4.78], "O27": [8.97, 0.13, 4.3], "O28": [1.42, 0.39, 2.1], "O32": [5.26, 0.81, 9.99], "O33": [-0.28, 5.51, 4.65], "O34": [1.12, 6.84, 2.24], "O35": [9.65, 5.64, 2.49], "O38": [9.42, 9.34, 1.38], "O39": [6.79, 6.51, 9.6], "O41": [7.0, 1.96, 5.97], "O42": [6.93, 2.14, 8.72], "O43": [7.86, 4.42, 8.41], "O45": [7.96, 9.49, 6.1], "O49": [9.44, 12.12, 1.87], "O52": [7.96, 7.15, 1.18], "O53": [1.49, 13.51, 4.24], "O55": [7.56, 1.92, 0.62], "O56": [8.68, 8.03, 4.07], "O57": [2.12, 3.2, 6.37], "O58": [4.07, -0.64, 1.89], "O59": [7.01, -0.95, 1.66], "O60": [2.48, 10.77, 7.46], "O61": [4.69, 4.81, 3.99], "O62": [8.49, 10.96, 10.08], "O63": [9.71, 2.26, 9.03], "O64": [4.12, 6.4, 2.29], "O65": [6.44, 9.54, 9.66], "O66": [5.26, 6.67, 6.09], "O67": [7.64, 2.69, 3.41], "O68": [0.74, -0.17, 4.68], "O70": [10.38, 3.85, 7.15], "O71": [5.65, 9.54, 5.16], "Zr72": [6.33, 6.33, 2.08], "Zr73": [4.95, 2.31, 7.85], "Zr74": [7.61, 9.12, 0.35], "Zr75": [7.01, 0.06, 9.04], "Zr77": [8.99, 6.21, 10.21], "Zr78": [10.1, 7.65, 2.42], "Zr79": [0.14, 10.88, 0.57], "Zr80": [10.77, 1.09, 3.71], "Zr83": [6.3, 3.74, 4.75], "Zr84": [5.27, 9.77, 2.94], "Zr85": [10.26, 0.08, 8.69], "Zr87": [3.71, 4.38, 2.07], "Zr98": [1.28, 4.1, 4.83], "Zr99": [0.52, 5.16, 1.13], "Zr100": [3.93, 0.95, 11.4], "Zr102": [9.11, 4.19, 3.71], "Zr103": [7.02, 3.53, 10.42], "Zr104": [2.23, 1.1, 5.91], "Zr105": [7.73, 0.86, 2.49], "I108": [4.56, 1.96, 3.2]}}, {"charge": "0", "unpaired_electrons": 1, "carriers": "some trapped elsewhere in the film", "lowest_of_the_charges_tried_at_fermi_levels": "above 4.35 eV and below 4.47 eV", "formation_energy_in_r2scan_ev": 6.51, "bonds_of_the_added_I": "Zr at 2.80, Zr at 2.95, Zr at 2.99 Å", "atoms_with_most_spin": [{"atom": "Zr86", "spin": 0.36, "from_the_added_atom_angstrom": 6.1, "bonds": "O at 2.10, O at 2.15, O at 2.16, O at 2.17, O at 2.18, O at 2.31, O at 2.34 Å"}, {"atom": "Zr90", "spin": 0.3, "from_the_added_atom_angstrom": 7.1, "bonds": "O at 1.98, O at 2.06, O at 2.15, O at 2.18, O at 2.20, O at 2.21 Å"}], "other_minima": [{"uncorrected_energy_over_this_in_hse06_ev": 0.3, "unpaired_electrons": 1}, {"uncorrected_energy_over_this_in_hse06_ev": 0.48, "unpaired_electrons": 1}], "unpaired_electrons_tried_in_either_method": [1], "starts": {"HSE06": 3, "r²SCAN": 14}, "largest_force_ev_per_angstrom": 0.011, "relaxed_positions_of_atoms_that_moved_over_0.15_angstrom": {"O1": [11.18, 0.9, 10.41], "O2": [0.82, 1.37, 7.34], "O4": [5.78, 4.6, 1.1], "O5": [1.3, 9.27, 1.31], "O7": [5.75, 11.07, 7.35], "O9": [10.5, 6.53, 0.34], "O10": [10.28, 3.21, 2.1], "O14": [7.26, 5.35, 3.64], "O15": [10.21, 9.99, 7.34], "O16": [5.71, 8.18, 0.95], "O18": [8.85, 4.3, 10.9], "O19": [6.16, 11.46, 3.83], "O21": [10.24, 2.76, 4.69], "O24": [4.14, 1.3, 6.38], "O25": [2.6, 5.57, 0.47], "O26": [3.05, 10.87, 4.78], "O27": [8.92, 0.24, 4.27], "O28": [1.42, 0.4, 2.08], "O30": [3.42, 3.0, 0.5], "O32": [5.34, 0.71, 10.14], "O33": [-0.26, 5.52, 4.65], "O34": [1.14, 6.85, 2.23], "O35": [9.67, 5.63, 2.48], "O38": [9.44, 9.36, 1.36], "O39": [6.83, 6.36, 9.8], "O41": [6.89, 2.02, 6.02], "O42": [6.88, 2.15, 8.72], "O43": [7.87, 4.43, 8.4], "O45": [7.95, 9.54, 6.04], "O49": [9.44, 12.13, 1.85], "O50": [3.49, 8.4, 10.45], "O51": [5.42, 4.08, 6.63], "O52": [8.03, 7.18, 1.21], "O53": [1.49, 13.5, 4.22], "O55": [7.58, 1.98, 0.62], "O56": [8.7, 8.04, 4.07], "O57": [2.12, 3.2, 6.35], "O58": [4.06, -0.63, 1.91], "O59": [7.03, -0.91, 1.64], "O60": [2.47, 10.77, 7.46], "O61": [4.69, 4.85, 3.95], "O62": [8.49, 10.99, 10.06], "O63": [9.7, 2.27, 9.02], "O64": [4.15, 6.43, 2.23], "O65": [6.47, 9.52, 9.62], "O66": [5.26, 6.74, 6.03], "O67": [7.63, 2.74, 3.42], "O68": [0.7, -0.17, 4.65], "O70": [10.39, 3.85, 7.15], "O71": [5.63, 9.56, 5.12], "Zr72": [6.35, 6.36, 2.04], "Zr73": [5.0, 2.44, 7.7], "Zr74": [7.61, 9.14, 0.34], "Zr75": [6.99, 0.05, 9.04], "Zr77": [9.02, 6.22, 10.23], "Zr78": [10.1, 7.65, 2.4], "Zr79": [0.15, 10.9, 0.55], "Zr80": [10.76, 1.11, 3.68], "Zr83": [6.3, 3.81, 4.74], "Zr84": [5.29, 9.77, 2.89], "Zr85": [10.24, 0.1, 8.67], "Zr86": [6.23, 5.68, 7.83], "Zr87": [3.74, 4.4, 2.03], "Zr91": [7.27, -0.04, 5.65], "Zr98": [1.3, 4.11, 4.8], "Zr99": [0.54, 5.16, 1.13], "Zr100": [3.94, 0.95, 11.42], "Zr102": [9.12, 4.21, 3.71], "Zr103": [7.03, 3.61, 10.39], "Zr104": [2.22, 1.09, 5.9], "Zr105": [7.72, 0.91, 2.49], "I108": [4.55, 1.99, 3.21]}}, {"charge": "−1", "unpaired_electrons": 0, "carriers": "some trapped elsewhere in the film", "lowest_of_the_charges_tried_at_fermi_levels": "above 4.47 eV", "formation_energy_in_r2scan_ev": 10.27, "correction_included_in_hse06_ev": -0.19, "bonds_of_the_added_I": "Zr at 2.82, Zr at 2.91, Zr at 3.03 Å", "shortest_new_or_shortened_unbridged_contacts_between_the_films_cations": ["Zr100–Zr105 at 3.87 Å"], "trapped_pairs": [{"what": "a pair of electrons", "mainly_on": [{"atom": "Zr103", "share": 0.23, "from_the_added_atom_angstrom": 4.3, "bonds": "O at 2.09, O at 2.10, O at 2.12, O at 2.15, O at 2.32, O at 2.46 Å"}, {"atom": "Zr105", "share": 0.19, "from_the_added_atom_angstrom": 3.5, "bonds": "O at 2.05, O at 2.05, O at 2.13, O at 2.13, O at 2.15, Zr at 3.87 Å"}, {"atom": "Zr100", "share": 0.18, "from_the_added_atom_angstrom": 3.0, "bonds": "O at 2.03, O at 2.06, O at 2.06, O at 2.07, I at 3.03, Zr at 3.87 Å"}]}], "other_minima": [{"uncorrected_energy_over_this_in_hse06_ev": 0.27, "unpaired_electrons": 2}, {"uncorrected_energy_over_this_in_hse06_ev": 0.34, "unpaired_electrons": 0}], "unpaired_electrons_tried_in_either_method": [0, 2], "starts": {"HSE06": 3, "r²SCAN": 19}, "largest_force_ev_per_angstrom": 0.031, "relaxed_positions_of_atoms_that_moved_over_0.15_angstrom": {"O5": [1.3, 9.31, 1.38], "O7": [5.87, 11.12, 7.45], "O9": [10.32, 6.31, 0.15], "O10": [10.15, 3.37, 1.93], "O13": [11.16, 8.68, 3.99], "O14": [7.24, 5.35, 3.61], "O16": [5.47, 7.98, 0.84], "O19": [6.23, 11.51, 3.85], "O24": [4.2, 1.13, 6.53], "O25": [2.59, 5.57, 0.48], "O30": [3.5, 3.03, 0.54], "O32": [5.34, 1.16, 9.89], "O33": [-0.33, 5.52, 4.59], "O34": [1.11, 6.9, 2.11], "O35": [9.64, 5.76, 2.48], "O38": [9.42, 9.32, 1.38], "O49": [9.27, 12.22, 1.95], "O52": [7.84, 7.07, 1.07], "O58": [4.03, -0.6, 1.97], "O60": [2.41, 10.73, 7.43], "O61": [4.74, 4.88, 3.99], "O64": [4.02, 6.42, 2.36], "O65": [6.37, 9.68, 9.79], "O67": [7.53, 2.75, 3.19], "Zr74": [7.61, 9.05, 0.31], "Zr78": [10.1, 7.72, 2.51], "Zr79": [0.14, 10.9, 0.6], "Zr83": [6.33, 3.74, 4.7], "Zr84": [5.23, 9.86, 3.07], "Zr87": [3.65, 4.4, 2.13], "Zr99": [0.48, 5.24, 1.0], "Zr102": [9.07, 4.25, 3.59], "Zr104": [2.27, 1.1, 5.88], "I108": [4.31, 2.02, 3.49]}}]}